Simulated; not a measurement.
{"material": "amorphous Ge₁₃S₄₉Se₂₇Te₁₁", "family": "selector and phase-change alloys", "design": {"base": "S", "second": "Ge", "second_percent": 13, "third": "Se", "third_percent": 27, "fourth": "Te", "fourth_percent": 11}, "nominal_atomic_percent": {"Ge": 13.0, "S": 49.0, "Se": 27.0, "Te": 11.0}, "method": "One cell of this glass, which learned potentials quenched from the melt and DFT then relaxed. One cell's values scatter about the glass's. The melts were cooled under a load, which was chosen to bring six trial glasses near their measured densities. So fast a quench leaves more disorder than a real glass has, and the composition may really crystallise or unmix. VASP then calculated the cells in r²SCAN+rVV10 at one k-point, without spin. A cell counts as relaxed if no force is over 0.15 eV/Å. A learned potential proposes how the ions follow a strain or a field, and directions in which it slides are pinned. That can leave one cell's modulus a fifth too high. The moduli are Voigt's averages, an upper bound. Neighbours are counted within 0.4 Å of the sum of their covalent radii but not across four-membered rings, and their means are over the atoms. The mean bond length averages each kind of bond's median. The formation energy is from the elements' crystals and molecules, whose runs had their own cutoff and k-meshes, with no correction. The electrons' responses are plain r²SCAN's. The spectrum is of independent electrons on a finer mesh, with the empty bands raised by HSE06's shift. Tauc's line is fitted where α is 100,000 to 400,000 per cm. The index is at 1550 nm, from that spectrum alone. The index leaves out the defects' absorption, below the Tauc gap or under 0.25 eV in r²SCAN. A nearly gapless cell's index can be a fifth from the others'.", "check_against_measurements": {"summary": "Against measurements on chalcogenide films and glasses, this method's mean error, and its root-mean-square error in a change, were: density 3% low and 4% (32 cases, and 1 with no value); Young's modulus 14% low and 20% (32 cases); index 7% high and 11% (18 cases); dielectric constant κ 4% high and 24% (8 cases, and 2 with no value); Tauc gap 22% low and 29% (27 cases). Over amorphous materials of all sorts, they were 1% high and 2% for 50 bond lengths, and 1% high and 13% for 53 coordination numbers. Between like materials the Tauc gap did no better than predicting no change. There were too few cases to judge dielectric constant κ. No formation energy or thermal conductivity was compared.", "properties": {"density": {"bar": "met", "least_change_taken_as_resolved": "10%"}, "Young's modulus": {"bar": "missed, with an error in a change of 20%, against a bar of 13% and 44% for predicting no change", "least_change_taken_as_resolved": "22%"}, "refractive index": {"bar": "missed, with an error in a change of 11%, against a bar of 3.5% and 22% for predicting no change", "least_change_taken_as_resolved": "13%"}, "mean bond length": {"bar": "missed, with an error in a change of 2.7% among films, against a bar of 2% and 22% for predicting no change", "least_change_taken_as_resolved": "4%"}, "mean coordination number": {"bar": "missed, with an error in a change of 13% (15% among films), against a bar of 10% and 69% for predicting no change", "least_change_taken_as_resolved": "17%"}}, "failed": {"Tauc gap, between like materials": "an error in a change of 29%, against a bar of 9% and 24% for predicting no change"}}, "atoms_in_the_cell": {"Ge": 13, "S": 49, "Se": 27, "Te": 11}, "density_g_per_cm3": 3.476, "youngs_modulus_gpa": 14.034, "mean_coordination": 2.26, "mean_bond_length_angstrom": 2.288, "formation_energy_ev_per_atom": -0.031, "static_dielectric_constant": 7.865, "refractive_index": 2.463, "tauc_gap_ev": 1.632, "bulk_modulus_gpa": 10.355, "shear_modulus_gpa": 5.507, "electronic_dielectric_constant": 6.072, "hse06_gap_between_levels_at_gamma_ev": 1.751, "failures": [], "structure_from_the_learned_potential": {"cubic_cell_side_angstrom": 14.227, "positions_angstrom": {"Ge": [[9.756, 1.954, 7.586], [6.136, 11.394, 5.359], [6.508, 6.109, 9.501], [13.757, 2.35, 7.519], [0.024, 7.734, 3.32], [12.097, 10.104, 13.375], [4.675, 2.517, 2.002], [4.474, 0.709, 10.331], [6.476, 2.592, 8.182], [5.472, 13.932, 6.737], [1.377, 10.847, 4.926], [3.878, 0.791, 13.216], [10.112, 0.98, 1.163]], "S": [[0.711, 5.542, 11.506], [4.866, 2.775, 9.67], [0.091, 10.407, 10.391], [13.247, 4.168, 1.355], [4.357, 12.769, 5.186], [11.706, 1.466, 13.828], [12.785, 6.107, 3.984], [1.828, 0.923, 3.803], [10.589, 1.354, 12.099], [9.004, 3.193, 5.819], [10.633, 7.357, 11.637], [7.311, 4.638, 7.966], [5.941, 0.779, 2.649], [2.522, 1.039, 11.438], [1.355, 1.108, 7.795], [5.56, 1.871, 6.263], [10.944, 3.324, 8.947], [1.337, 8.924, 9.732], [11.876, 13.082, 3.251], [2.4, 10.414, 6.908], [8.41, 3.99, 13.763], [4.955, 11.192, 12.021], [2.783, 5.571, 8.864], [10.311, 13.108, 1.951], [8.212, 0.659, 0.02], [13.851, 9.41, 4.702], [13.602, 4.347, 3.387], [8.742, 1.873, 4.314], [5.706, 0.163, 12.108], [7.901, 7.758, 9.146], [7.416, 12.864, 6.476], [5.721, 4.51, 2.089], [12.337, 12.261, 12.738], [11.088, 0.338, 6.853], [11.213, 11.99, 9.162], [8.15, 4.221, 11.813], [13.941, 9.776, 0.38], [2.003, 6.887, 2.84], [2.152, 4.483, 10.474], [4.202, 2.82, 14.054], [10.309, 9.757, 6.943], [7.469, 10.838, 3.631], [12.192, 8.648, 11.584], [8.053, 1.146, 8.825], [6.362, 5.352, 11.611], [12.356, 1.625, 5.877], [11.0, 6.251, 7.453], [12.601, 2.233, 9.434], [13.621, 13.164, 2.121]], "Se": [[2.777, 2.84, 3.483], [1.551, 5.973, 13.501], [11.356, 5.642, 12.876], [2.851, 10.776, 3.18], [6.391, 4.958, 4.129], [0.225, 4.51, 6.817], [9.869, 11.097, 10.649], [5.243, 8.334, 1.349], [13.128, 7.883, 1.231], [10.241, 2.674, 2.791], [4.382, 13.208, 8.749], [3.049, 13.501, 0.589], [9.794, 5.634, 0.333], [7.474, 8.635, 3.638], [1.057, 8.734, 7.57], [9.239, 13.895, 12.539], [12.232, 10.414, 8.003], [0.111, 12.853, 5.272], [10.354, 9.614, 0.692], [4.317, 7.102, 9.318], [5.437, 9.427, 6.541], [0.987, 3.955, 0.369], [0.25, 12.605, 13.162], [0.148, 0.991, 2.204], [7.774, 11.486, 9.511], [10.97, 7.906, 5.973], [3.567, 9.476, 12.164]], "Te": [[6.363, 9.692, 10.499], [7.668, 8.177, 6.222], [0.221, 13.176, 7.786], [13.214, 6.086, 8.395], [2.99, 9.339, 0.377], [5.42, 13.03, 1.308], [4.351, 5.549, 5.553], [1.366, 12.452, 10.824], [3.562, 7.963, 4.422], [8.224, 10.576, 13.864], [6.851, 8.177, 13.652]]}}, "structure_relaxed_by_dft": {"cubic_cell_side_angstrom": 14.245, "positions_angstrom": {"Ge": [[9.772, 1.97, 7.617], [6.474, 11.228, 5.656], [6.444, 5.927, 9.628], [13.767, 2.403, 7.424], [0.055, 7.656, 3.076], [12.156, 10.064, 13.189], [4.593, 2.573, 1.921], [4.319, 0.724, 10.206], [6.483, 2.531, 8.174], [5.613, 13.841, 6.783], [1.409, 10.913, 4.641], [3.884, 0.892, 13.124], [10.055, 1.036, 1.2]], "S": [[0.612, 5.646, 11.307], [4.708, 2.772, 9.459], [0.078, 10.557, 10.328], [13.492, 4.128, 1.101], [4.744, 12.607, 5.129], [11.706, 1.453, 13.921], [12.715, 6.115, 3.647], [1.66, 0.833, 3.675], [10.607, 1.363, 12.171], [9.029, 3.236, 5.854], [10.829, 7.213, 11.349], [7.27, 4.605, 7.978], [5.798, 0.868, 2.744], [2.429, 1.155, 11.382], [1.361, 1.137, 7.644], [5.754, 1.735, 6.192], [10.972, 3.402, 8.913], [1.461, 9.224, 9.611], [11.748, 13.074, 3.244], [2.546, 10.444, 6.536], [8.591, 4.117, 13.916], [4.959, 11.19, 12.829], [2.709, 5.64, 8.746], [10.143, 13.179, 1.993], [8.153, 0.839, 0.019], [13.96, 9.467, 4.332], [13.634, 4.361, 3.131], [8.687, 1.976, 4.311], [5.637, 0.199, 11.917], [7.814, 7.679, 9.344], [7.587, 12.781, 6.843], [5.45, 4.644, 2.241], [12.278, 12.268, 12.631], [11.087, 0.349, 6.843], [10.884, 11.94, 9.258], [8.156, 4.039, 11.979], [14.103, 9.736, 0.031], [2.037, 6.624, 2.984], [1.945, 4.497, 10.245], [4.481, 2.873, 13.943], [10.514, 9.992, 6.515], [7.923, 10.682, 4.021], [12.297, 8.61, 11.374], [8.085, 1.172, 8.931], [6.385, 5.178, 11.726], [12.328, 1.641, 5.831], [11.022, 6.482, 7.244], [12.664, 2.343, 9.378], [13.436, 12.994, 2.035]], "Se": [[2.54, 2.761, 3.2], [1.629, 6.125, 13.213], [11.543, 5.547, 12.648], [3.109, 10.973, 2.914], [6.231, 4.712, 4.284], [0.151, 4.569, 6.616], [9.678, 10.968, 10.854], [5.877, 8.417, 2.294], [13.321, 7.832, 0.921], [10.23, 2.732, 2.823], [4.193, 13.233, 8.619], [3.09, 13.676, 0.555], [10.038, 5.816, 0.13], [7.78, 8.508, 3.779], [1.133, 8.934, 7.475], [9.181, 14.003, 12.599], [12.071, 10.544, 8.055], [0.013, 12.8, 5.176], [10.54, 9.607, 0.655], [4.294, 7.009, 9.482], [5.532, 9.346, 6.79], [1.303, 4.177, 0.22], [0.13, 12.719, 13.103], [0.054, 0.755, 1.993], [7.426, 11.435, 9.962], [11.218, 8.098, 5.711], [2.96, 10.309, 13.138]], "Te": [[5.94, 9.778, 11.013], [7.605, 7.886, 6.907], [0.232, 13.221, 7.686], [13.218, 6.197, 8.188], [2.924, 9.079, 1.132], [5.526, 13.301, 1.141], [4.174, 5.103, 5.767], [1.253, 12.665, 10.762], [3.384, 7.501, 4.862], [8.288, 10.493, 14.094], [6.997, 8.07, 0.057]]}}, "run_times": ["melt and quench on a learned NEP in LAMMPS, and an anneal on PET-MAD-S 1.6, 6 runs (100 atoms): 930 to 1,439 s each on 4 vCPUs (AMD EPYC).", "r²SCAN+rVV10 relaxation in VASP, 6 runs (100 atoms): 724 to 2,383 s each on 16 vCPUs (AMD EPYC, Intel Xeon).", "r²SCAN response to a field in VASP, 4 runs (100 atoms): 1,144 to 5,577 s each on 16 vCPUs (AMD EPYC, Intel Xeon).", "r²SCAN+rVV10 force constants in VASP, 4 runs (100 atoms): 406 to 695 s each on 16 vCPUs (AMD EPYC, Intel Xeon).", "r²SCAN+rVV10 elastic constants in VASP, 6 runs (100 atoms): 953 to 1,680 s each on 16 vCPUs (AMD EPYC, Intel Xeon).", "HSE06 levels in VASP, 4 runs (100 atoms): 155 to 316 s each on 16 vCPUs (AMD EPYC, Intel Xeon).", "r²SCAN optical spectrum in VASP, 4 runs (100 atoms): 474 to 892 s each on 16 vCPUs (AMD EPYC, Intel Xeon)."]}